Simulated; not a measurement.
{"formula": "Bi2Se3", "space_group": "R-3m", "property": "large polarons", "method": {"name": "r²SCAN+rVV10, by Fröhlich's model and Feynman's solution of it, from the band masses, the Born charges and the vibrations at Γ, with the response to a field in r²SCAN", "program": "dft", "known_error": "In our tests on six simple semiconductors and halides, the electrons' coupling lay within 20% of the value that follows from measurements in five (listed by Devreese, arXiv:cond-mat/0004497) and was half of it in CuCl (whose measured phonon we took from memory), and holes, edges of d or f bands and compounds of Pb, Bi or Po weren't tested."}, "notes": ["Spin–orbit coupling is left out. Where the edge is made of the p, d or f levels of Bi or Se, it can change a mass severalfold, and the other values change with the mass.", "Masses are in electron masses, at the polar phonons' energy from each band edge, and α is the Fröhlich coupling. The model leaves out short-range forces, which can trap a carrier whatever its α.", "The remaining notes are on the crystal's structure and ground state.", "Without spin–orbit coupling, the gap in r²SCAN+rVV10 of a compound of Pb, Bi or Po can be far wider than the real one, as it is in PbTe and Bi₂Te₃.", "With spin–orbit coupling a gap in r²SCAN+rVV10 is usually too narrow, so it needn't be nearer the real one than the gap without."], "caution": "Some of these results are doubtful; see the notes after them.", "structure": {"cell": {"a": 4.144, "c": 29.347}, "sites": [["Bi", "6c", 0, 0, 0.3992], ["Se", "3a", 0, 0, 0], ["Se", "6c", 0, 0, 0.2145]], "relaxed_in": "r²SCAN+rVV10", "starting_structure": "a measured one from the Crystallography Open Database"}, "values": {"electron_frohlich_coupling": 0.483, "electron_polaron_binding_meV": 9.0, "electron_polaron_mass_m_e": 0.17, "hole_frohlich_coupling": 0.654, "hole_polaron_binding_meV": 12, "hole_polaron_mass_m_e": 0.34, "mean_longitudinal_polar_phonon_meV": 19}, "ground_state": {"method": "r²SCAN+rVV10", "program": "dft", "energy_above_hull_meV_per_atom": 0, "magnetic_order": "none"}, "notes_on_the_results": {"notes": ["ε∞ is 15.80 and ε₀ is 57.9, and 1/ε∞ − 1/ε₀, as a mean over directions, is 0.0436. The longitudinal polar modes that screen most lie between 14 and 22 meV.", "Electrons, at Γ: the conductivity mass is 0.15, and α uses ⟨√m⟩² = 0.17. Summed over the polar modes, α is 0.48, and with a mean phonon of 19 meV the length √(ħ/2mω) is 34.8 Å. The polaron is bound by 9.0 meV, and its mass is 0.17. With the band's anisotropy, the coupling is taken to add to the polaron's mass as α = 0.55 would in a round band. By direction and band, the masses run from about 0.11 to 0.50 or more, so one mass stands for them only roughly.", "Holes, at Γ: the conductivity mass is 0.30, and α uses ⟨√m⟩² = 0.31. Summed over the polar modes, α is 0.65, and with a mean phonon of 19 meV the length √(ħ/2mω) is 25.7 Å. The polaron is bound by 12.3 meV, and its mass is 0.34.", "With so narrow a calculated gap, ε∞ and a light band's mass can be far off, and the polarons' values with them.", "Spin–orbit coupling closes the gap in r²SCAN+rVV10, so these values, which leave it out, may be far off."]}, "run_times": {"this_property": ["r²SCAN+rVV10 finite-difference Γ-point phonons with their ground state (5 atoms, 338 k-points): 70 s on 16 vCPUs (AMD EPYC).", "r²SCAN DFPT permittivity and Born charges with their ground state (5 atoms, 338 k-points, 3,136-point k-mesh for the field's response in a reduced basis): 23 min on 16 vCPUs (Intel Xeon).", "r²SCAN+rVV10 single point with band energies (5 atoms, 200 k-points, bands at 56 k-points): 17 s on 4 vCPUs (Intel Xeon).", "Together these used 6.4 vCPU-hours."]}}